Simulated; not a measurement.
{"formula": "GaN", "crystal": "GaN", "space_group": "P6_3mc", "property": "how much a point defect lowers the lattice thermal conductivity", "of": {"defect": "Fe between the atoms", "charge": 2, "unpaired_electrons": 4, "masses_amu": {"Fe": 55.8}, "1e20_per_cm3_as_percent_of_the_atoms": 0.11}, "series": ["Defects between the atoms in GaN, at a charge of +2, as scatterers of heat", "Fe between the atoms in GaN, at each charge, as a scatterer of heat", "Fe between the atoms in different crystals, at a charge of +2, as a scatterer of heat"], "method": {"programs": "VASP 6.6.1 for the forces, phono3py 4.13 for three-phonon scattering and the Boltzmann equation, FourPhonon 1.3 for four-phonon scattering, and our own scripts for the sum over the three lowest branches, isotope scattering (by Tamura's formula), relaxations, force constants and T-matrix", "steps": ["The defect's spin and starting structure were taken from a separate search of ours in VASP, among several structures. By that search's energies in r²SCAN, set against HSE06's band edges, this is its stable charge for Fermi levels from 0.41 to 1.74 eV above the valence-band top, in a gap of 3.21 eV.", "It was relaxed in r²SCAN in supercells of 72 and 192 sites, and from r²SCAN's structure in HSE06 and in PBEsol in 72, each at that method's own lattice constants, in a uniform background charge, with its spin held. Since one k-point can distort a defect in the small supercell, r²SCAN relaxed it there with 3 symmetric ones, and the force that one alone then leaves was taken out of the other two methods' relaxations. Its distances and stretching constants are given for the large supercell in r²SCAN, and for the small one in the other two. ", "In each of those, force constants were calculated for the guest and its first neighbours, and for any far-moved or spin-bearing atoms and their neighbours, by moves of ±0.02 Å, with symmetry used for equivalent atoms. In r²SCAN's small supercell that was done for the nearest 13 atoms, out to about the second neighbours, and every method takes the outer ones' part from there. HSE06 and PBEsol take the change from the small supercell to the large one from r²SCAN. Further out, to about 9 Å, the change in the force constants comes from the defect's strain and the pure crystal's third-order constants.", "Each phonon's rate of scattering is the T-matrix's, which holds to all orders for one defect in an endless crystal (after Mingo and others, 2010). It's averaged over the defect's orientations, multiplied by the concentration, and added to the phonon's other rates. A rate that is given for a frequency is a weighted mean over the phonons within about 12% of it, each scaled to it as the fourth power (or within about 20% and as the square, for the pure crystal's). So near a sharp resonance it can be far from the rate at that very frequency. Mass and bonds interfere, so their separate parts don't add up to the whole. A resonance here is a frequency at which one scattering channel's phase shift rises through an odd multiple of π/2, where that channel scatters as strongly as it can. It may be sharp or very broad, and is counted only if the shift goes on by at least 0.1π before it falls back. The shifts are found with the crystal's spectrum smoothed over about 0.2% of its highest frequency, so a resonance that needs a sharper feature of that spectrum, such as a flat band's edge, isn't counted. In 200 tests on coarser grids of frequencies and wavevectors, 96% gave the same result within 3%. In the others the lowest resonance moved by up to 60%, or was found on only one grid.", "The pure crystal was relaxed in each method, at 0 K and with no thermal expansion. HSE06's was relaxed in r²SCAN with the hybrid's change in the forces and stress added, as found in a supercell of 72 atoms.", "Its harmonic force constants come from moving each atom by ±0.02 Å, in r²SCAN in a supercell of 192 atoms. HSE06's and PBEsol's are those, plus the method's own difference from r²SCAN in 72 atoms. Each supercell has one k-point, away from Γ, and a cutoff of 420 eV. The dipoles' long-range part has VASP's Born charges in PBEsol, and the electronic permittivity in r²SCAN from our DFT code. It's multiplied by 1.05 in HSE06 and 0.91 in PBEsol, as fitted to their distant force constants.", "Its third- and fourth-order constants were fitted to the forces in small, randomly shaken supercells, in r²SCAN and in PBEsol. HSE06 has no fit of its own. It takes r²SCAN's, with the third order multiplied by 0.99, the ratio of the two methods' cubic forces in one shaken supercell.", "The conductivity is the lattice's alone, with three-phonon, four-phonon and natural isotope scattering, and is a mean over directions unless one is named. Relaxation times were summed over a mesh of 10,935 wavevectors, except in the three lowest branches, which our own script summed over 6,000 distinct ones that crowd towards Γ. There the three- and four-phonon rates are interpolated, with the three-phonon ones near Γ calculated on meshes two and four times as fine. For longer waves than were calculated, both are taken to fall as the square of the frequency. What the full solution of the Boltzmann equation adds to the relaxation times' result was taken from a mesh of 2,025 wavevectors, and the tunnelling between branches was added."], "known_error": "This method missed our pass mark against measurements at 300 K. For 11 impurities that give few free carriers, r²SCAN's added thermal resistivity is typically off by a factor of 1.6, either way, where the mark was 1.5. The worst three are off by 2.5 to 3, and the conductivity itself typically by 22%. Of 21 pairs of their samples that differ clearly, 15 are in the right order. A twelfth impurity gave no result. No interstitial is in that check. It's much worse for dopants that give free carriers. For five in Si, 3C-SiC and GaN, the measured added resistivity is typically four times r²SCAN's, and can be far more, probably because the carriers' own scattering is left out. So these values aren't those of a crystal with that many free carriers. The change in the force constants is cut off beyond the nearest atoms, in every method alike. Against r²SCAN's own forces for a frozen sound wave, on ten dopants, that put the bonds' part of the scattering off by about 10% in the middle of the acoustic band, and by a typical factor of 1.5 (2.7 at worst) at the lowest frequencies tested, either way. Against published calculations of 12 defects, r²SCAN's added resistivity is within 40% for nine. For three shallow dopants it's about two to four times smaller than theirs, which we haven't explained."}, "results": {"r²SCAN": {"mean_conductivity_at_300_K_without_free_carriers_W_per_m_K": {"pure": 236, "1e17 per cm³": 235, "1e18 per cm³": 228, "1e19 per cm³": 182, "1e20 per cm³": 87.4, "1e21 per cm³": 31.1}, "defects_per_cm3_that_lower_it_by": {"a tenth": 3.3e+18, "half": 4.6e+19}, "with_1e20_defects_per_cm3": {"fall_at_300_K_percent": 63, "added_thermal_resistivity_at_300_K_m_K_per_kW": 7.2, "conductivity_at_300_K_with_part_of_the_scattering_W_per_m_K": {"the change of the bonds alone, as if the guest had no mass": 89.5}, "other_conductivities_W_per_m_K": {"across c, at 300 K": {"pure": 234, "with_defects": 86.5}, "along c, at 300 K": {"pure": 241, "with_defects": 89.2}, "at 200 K": {"pure": 388, "with_defects": 123}, "at 400 K": {"pure": 169, "with_defects": 70.0}, "at 600 K": {"pure": 106, "with_defects": 52.0}, "with boundaries that limit free paths to 20 nm, at 300 K": {"pure": 21.3, "with_defects": 14.0}, "with boundaries that limit free paths to 100 nm, at 300 K": {"pure": 61.5, "with_defects": 26.8}, "with boundaries that limit free paths to 1000 nm, at 300 K": {"pure": 147, "with_defects": 46.9}}, "below_which_half_of_the_heat_is_carried_by_relaxation_times_at_300_K": {"frequency_THz": {"pure": 3.5}, "free_path_nm": {"pure": 350}}, "mean_scattering_rates_of_phonons_at_300_K_per_ns": {"1 THz": {"by_the_defects": 0.17, "by_their_bonds_alone": 0.14, "in_the_pure_crystal": 1.3}, "1.5 THz": {"by_the_defects": 1.1, "by_their_bonds_alone": 0.88, "in_the_pure_crystal": 2.2}, "2 THz": {"by_the_defects": 4.9, "by_their_bonds_alone": 3.8, "in_the_pure_crystal": 3.9}, "3 THz": {"by_their_bonds_alone": 45, "in_the_pure_crystal": 12}, "4 THz": {"by_the_defects": 160, "by_their_bonds_alone": 160, "in_the_pure_crystal": 30}, "6 THz": {"in_the_pure_crystal": 27}}}, "lowest_resonance": {"frequency_THz": 2.9}, "the_guest's_neighbours": [{"to": "3 N", "distance_Å": 1.93, "stretching_constant_eV_per_Å2": 9.1}, {"to": "3 Ga", "distance_Å": 2.41, "stretching_constant_eV_per_Å2": 7.4}, {"to": "3 Ga", "distance_Å": 2.49, "stretching_constant_eV_per_Å2": 5.1}], "principal_stiffnesses_against_moving_that_atom_alone_eV_per_Å2": {"Fe": [10.1, 18.5, 18.5]}}, "HSE06": {"mean_conductivity_at_300_K_without_free_carriers_W_per_m_K": {"pure": 234, "1e17 per cm³": 234, "1e18 per cm³": 226, "1e19 per cm³": 180, "1e20 per cm³": 86.4, "1e21 per cm³": 31.0}, "defects_per_cm3_that_lower_it_by": {"a tenth": 3.2e+18, "half": 4.6e+19}, "with_1e20_defects_per_cm3": {"fall_at_300_K_percent": 63, "added_thermal_resistivity_at_300_K_m_K_per_kW": 7.3, "conductivity_at_300_K_with_part_of_the_scattering_W_per_m_K": {"the change of the bonds alone, as if the guest had no mass": 88.3}, "other_conductivities_W_per_m_K": {"across c, at 300 K": {"pure": 235, "with_defects": 86.1}, "along c, at 300 K": {"pure": 234, "with_defects": 87.0}, "at 200 K": {"pure": 390, "with_defects": 122}, "at 400 K": {"pure": 167, "with_defects": 69.3}, "at 600 K": {"pure": 104, "with_defects": 51.3}, "with boundaries that limit free paths to 20 nm, at 300 K": {"pure": 21.5, "with_defects": 14.1}, "with boundaries that limit free paths to 100 nm, at 300 K": {"pure": 60.9, "with_defects": 26.6}, "with boundaries that limit free paths to 1000 nm, at 300 K": {"pure": 144, "with_defects": 45.6}}, "below_which_half_of_the_heat_is_carried_by_relaxation_times_at_300_K": {"frequency_THz": {"pure": 3.4}, "free_path_nm": {"pure": 370}}, "mean_scattering_rates_of_phonons_at_300_K_per_ns": {"1.5 THz": {"in_the_pure_crystal": 2.1}, "2 THz": {"in_the_pure_crystal": 3.9}, "3 THz": {"in_the_pure_crystal": 12}, "4 THz": {"in_the_pure_crystal": 30}, "6 THz": {"in_the_pure_crystal": 29}}}, "lowest_resonance": {"frequency_THz": 2.6}, "the_guest's_neighbours": [{"to": "3 N", "distance_Å": 1.96, "stretching_constant_eV_per_Å2": 6.9}, {"to": "3 Ga", "distance_Å": 2.44, "stretching_constant_eV_per_Å2": 6.7}, {"to": "3 Ga", "distance_Å": 2.44, "stretching_constant_eV_per_Å2": 7.3}], "principal_stiffnesses_against_moving_that_atom_alone_eV_per_Å2": {"Fe": [9.7, 16.4, 16.4]}}, "PBEsol": {"mean_conductivity_at_300_K_without_free_carriers_W_per_m_K": {"pure": 221, "1e17 per cm³": 220, "1e18 per cm³": 214, "1e19 per cm³": 175, "1e20 per cm³": 87.0, "1e21 per cm³": 31.8}, "defects_per_cm3_that_lower_it_by": {"a tenth": 3.8e+18, "half": 5.3e+19}, "with_1e20_defects_per_cm3": {"fall_at_300_K_percent": 61, "added_thermal_resistivity_at_300_K_m_K_per_kW": 7.0, "conductivity_at_300_K_with_part_of_the_scattering_W_per_m_K": {"the change of the bonds alone, as if the guest had no mass": 89.4}, "other_conductivities_W_per_m_K": {"across c, at 300 K": {"pure": 220, "with_defects": 86.2}, "along c, at 300 K": {"pure": 223, "with_defects": 88.4}, "at 200 K": {"pure": 367, "with_defects": 124}, "at 400 K": {"pure": 157, "with_defects": 69.0}, "at 600 K": {"pure": 97.0, "with_defects": 50.4}, "with boundaries that limit free paths to 20 nm, at 300 K": {"pure": 20.6, "with_defects": 13.6}, "with boundaries that limit free paths to 100 nm, at 300 K": {"pure": 58.6, "with_defects": 26.0}, "with boundaries that limit free paths to 1000 nm, at 300 K": {"pure": 138, "with_defects": 46.2}}, "below_which_half_of_the_heat_is_carried_by_relaxation_times_at_300_K": {"frequency_THz": {"pure": 3.4}, "free_path_nm": {"pure": 350}}, "mean_scattering_rates_of_phonons_at_300_K_per_ns": {"1 THz": {"by_the_defects": 0.17, "by_their_bonds_alone": 0.13, "in_the_pure_crystal": 1.3}, "1.5 THz": {"by_the_defects": 1.1, "by_their_bonds_alone": 0.84, "in_the_pure_crystal": 2.4}, "2 THz": {"by_the_defects": 4.7, "by_their_bonds_alone": 3.7, "in_the_pure_crystal": 4.1}, "3 THz": {"by_the_defects": 95, "by_their_bonds_alone": 46, "in_the_pure_crystal": 13}, "4 THz": {"in_the_pure_crystal": 33}, "6 THz": {"in_the_pure_crystal": 29}}}, "lowest_resonance": {"frequency_THz": 3.1}, "the_guest's_neighbours": [{"to": "3 N", "distance_Å": 1.91, "stretching_constant_eV_per_Å2": 9.2}, {"to": "3 Ga", "distance_Å": 2.38, "stretching_constant_eV_per_Å2": 7.5}, {"to": "3 Ga", "distance_Å": 2.49, "stretching_constant_eV_per_Å2": 4.9}], "principal_stiffnesses_against_moving_that_atom_alone_eV_per_Å2": {"Fe": [10.6, 18.7, 18.7]}}}, "structure": {"host": {"cell_in_Å": {"r²SCAN": {"a": 3.189, "c": 5.193}, "HSE06": {"a": 3.184, "c": 5.18}, "PBEsol": {"a": 3.181, "c": 5.182}}, "sites_in_r²SCAN": [["Ga", "2b", 0.3333, 0.6667, 0.0], ["N", "2b", 0.3333, 0.6667, 0.3768]], "starting_structure": "a calculated one from the Materials Project"}, "the_guest's_place_in_r²SCAN_as_fractions_of_the_cell": [0.999, 0.0, 0.272], "nearby_atoms_in_r²SCAN_in_Å_from_the_guest_with_x_along_a_and_y_in_the_plane_of_a_and_b": [["Fe", 0.0, 0.0, 0.0], ["N", 0.0, 1.86, 0.52], ["N", 1.61, -0.93, 0.52], ["N", -1.61, -0.93, 0.52], ["Ga", 1.74, 1.01, 1.32], ["Ga", -1.74, 1.01, 1.32], ["Ga", 0.0, -2.01, 1.32], ["Ga", 0.0, 1.93, -1.57], ["Ga", 1.67, -0.96, -1.58], ["Ga", -1.67, -0.96, -1.58], ["N", 1.61, 0.93, -2.07], ["N", -1.6, 0.93, -2.07], ["N", 0.0, -1.85, -2.07]]}, "notes": {"on all the methods": ["These values are for this defect alone, spread at random, with no clusters or precipitates. The higher concentrations may be far more than the crystal can dissolve.", "A charged defect comes with free carriers or with other defects that balance its charge, and their own scattering is left out, as is any heat that carriers conduct. For a shallow dopant, the free carriers can scatter more than the dopant does.", "The charge's pull on the ions is included only within the supercell. In 16 tests in r²SCAN, carrying it on to 11 Å by Coulomb's law typically raised the added resistivity by about 10% (from −4 to +21%), so it's probably a little low here, unless other charges screen that pull. The rates at the lowest frequencies typically rose by half, and at most nearly threefold, while some others fell. In 56 more tests it moved the lowest resonance by over 10% in about a tenth, and at most by a factor of two.", "Scattering by the defect's spin, or by its hopping between equivalent distortions, is left out.", "Spin–orbit coupling is left out.", "In r²SCAN, the added resistivity at 1e20 per cm³ changes by 1.9% without the finest mesh of wavevectors, by relaxation times, and by 3.1% if the second neighbours' own force constants come from the strain alone.", "The pure crystal's own force constants and scattering rates were calculated once beforehand, in 599 core-hours, which the runs below leave out.", "VASP prints its BRMIX warning once in a charged cell's first, rough run, since that starts from neutral atoms' density. That one is harmless."], "on HSE06": ["Force constants that should be equal differ from their mean by up to 0.74 eV/Å², or 3.8% of a host atom's stiffness, so they are rough."]}, "run_times": ["r²SCAN relaxation in VASP, 4 runs (73 to 193 atoms): 726 to 5,700 s each on 32 vCPUs (Intel Xeon).", "r²SCAN relaxation in VASP (73 atoms): 353 s on 16 vCPUs (AMD EPYC).", "r²SCAN force constants in VASP, 5 runs (73 atoms): 1,307 to 2,409 s each on 16 vCPUs (AMD EPYC, Intel Xeon).", "the change in the force constants, and the supercell's stability, 4 runs: 2 s each on 4 vCPUs (AMD EPYC).", "r²SCAN force constants in VASP, 4 runs (193 atoms): 6,848 to 10,950 s each on 32 vCPUs (AMD EPYC, Intel Xeon).", "the T-matrix, and the Boltzmann equation in phono3py, 3 runs: 185 to 291 s each on 16 vCPUs (AMD EPYC, Intel Xeon).", "the scattering's phase shifts, for any resonances, 3 runs: 75 to 79 s each on 16 vCPUs (Intel Xeon).", "HSE06 relaxation in VASP, 2 runs (73 atoms): 2,767 to 3,705 s each on 32 vCPUs (AMD EPYC).", "HSE06 single point, with the orbitals' phases, in VASP (73 atoms): 2,551 s on 32 vCPUs (AMD EPYC).", "HSE06 force constants in VASP, 4 runs (73 atoms): 7,927 to 22,921 s each on 32 vCPUs (AMD EPYC).", "PBEsol relaxation in VASP (73 atoms): 585 s on 16 vCPUs (Intel Xeon).", "PBEsol force constants in VASP (73 atoms): 2,485 s on 16 vCPUs (AMD EPYC)."]}